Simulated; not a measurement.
{"formula": "ZrNi2Cu", "space_group": "Pmmn", "property": "optical response and colour of a metal", "method": {"name": "r²SCAN", "program": "dft", "known_error": "In our tests on 21 metals, its reflectance near 633 nm missed the measured one by 4 percentage points in the median, but by 19 to 28 in copper, TiN and AuAl₂, and in an earlier test by 38 in VN."}, "notes": ["The spectrum is that of independent particles, without local fields or spin–orbit coupling. The free electrons' damping isn't calculated, but taken as 0.1 eV. The transitions between bands are smeared by 0.1 eV, and their lifetimes, which would smooth peaks and dips, are left out.", "A reflectance is a flat surface's at normal incidence, and the colour is that of its mirror reflection in daylight. They and ε are means over polarisations. The film is free-standing and has that mean ε, and the sunlight is AM1.5G. The sphere is far smaller than the wavelength, and a value for a range is a mean over photon energy.", "r²SCAN puts the filled d bands of Cu too high, so any transitions from them begin too low, in a true metal by some tenths of an eV.", "The lowest plasmon is taken as the first energy at which ε₁ rises through zero with an ε₂ under 2, or under 5 if that zero is sharp. The strongest peak of energy loss can lie far higher. Over 8 eV ε₁ often grazes zero, so the plasmon can be many eV wide, and another zero could have counted. Its energy hasn't been tested against measurement."], "values": {"unscreened_plasma_energy_of_free_electrons_eV": 4.24, "least_unscreened_plasma_energy_over_polarisations_eV": 3.02, "polarisation_of_plasmon_and_onset": "along a", "lowest_plasmon_eV": 14.73, "interband_onset_eV": null, "reflectance_percent": {"450 nm": 55, "550 nm": 54, "633 nm": 57, "650 nm": 57}, "permittivity_at_633_nm": {"ε1": 0.86, "ε2": 26}, "interband_ε2": {"0.5 eV": 41, "0.75 eV": 36, "1 eV": 33, "1.25 eV": 30, "1.5 eV": 27, "2 eV": 25, "3 eV": 15, "5 eV": 9.7}, "colour_CIELAB": {"L*": 79, "a*": 2, "b*": 0, "C*": 2}, "sunlight_absorbed_by_an_opaque_piece_percent": 42, "daylight_through_a_10_nm_film_percent": 19, "width_of_hyperbolic_range_eV": 0.0, "absorption_of_a_small_sphere_in_water_um2_per_um3": {"400 to 700 nm": 13, "700 to 1350 nm": 4.4}, "mean_interband_ε2_from_800_to_2500_nm": 33}, "structure": {"origin_choice": 2, "cell": {"a": 4.302, "b": 5.336, "c": 4.634}, "sites": [["Zr", "2a", 0.25, 0.25, 0.1601], ["Ni", "4e", 0.25, 0.0056, 0.664], ["Cu", "2b", 0.25, 0.75, 0.2161]], "relaxed_in": "r²SCAN", "starting_structure": "a guess, made by putting other elements into a known structure and scaling its cell"}, "ground_state": {"method": "r²SCAN", "program": "dft", "energy_above_hull_meV_per_atom": 43, "magnetic_order": "none"}, "notes_on_the_results": {"notes": ["The free electrons' plasma energy is 4.24 eV (4.9 along a, 4.6 along b and 3.0 along c). The plasmon is given for light polarised along a, where the crystal conducts best. That polarisation's ε₁ first rises through zero at 2.78 eV, but with an ε₂ of 12 that is too damped to count as a plasmon. The lowest zero that is sharp, or has little loss, is the plasmon at 14.73 eV.", "For light polarised along a, the ε₂ of the transitions between bands is already over 1 at 0.3 eV, the lowest energy that is looked at, so no onset is given. A clear window, in which it stays under 1 just above the plasmon, is looked for only where the plasmon lies under 5 eV.", "At 633 nm, by axis, ε is −1.2 + 20i along a, −0.60 + 21i along b and 4.4 + 38i along c. Depending on the polarisation, it reflects 55% along a, 55% along b and 62% along c, a contrast of 7 points.", "The absorption of a small sphere of it in water has no strong, clear peak between 0.5 and 5 eV, but rises to 53 μm² per μm³ by 5 eV. The sphere's plasmon needs ε₁ near −3.5 and a small ε₂.", "From 0.42 eV to 2.65 eV, ε₁ is negative for one polarisation and positive for another, and that is the widest of several such stretches. But to count as hyperbolic it has to be larger in size than ε₂ in both, and no such range is 0.05 eV wide. Within that stretch it comes nearest at 0.60 eV, where ε is −49 + 60i along a, −15 + 33i along b and 20 + 45i along c."]}, "run_times": {"this_property": ["r²SCAN single point with independent-particle optics (8 atoms, 560 k-points, 280-point k-mesh for the optics, 134 bands, k·p interpolation between the k-points): 2.0 min on 4 vCPUs (AMD EPYC)."]}}